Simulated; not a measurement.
{"formula": "KY2CuS4", "space_group": "Cmcm", "property": "surface energy and band edges", "of": {"face": "(0 0 1)", "terminations": ["S, with Y at 0.67 Å beneath it as cut", "KCuS, with S at 1.89 Å beneath it as cut"]}, "method": {"name": "r²SCAN on a slab, with HSE06 for the band edges that are marked so", "program": "dft", "known_error": "In our tests on ten faces, ionisation energies were on average 0.4 eV off in HSE06 and 0.8 in r²SCAN, and up to 1.1 and 1.7 too low (MgO), and seven faces' affinities 0.3 and 0.4 eV off on average, and up to 0.9 and 1.2; the surface energy is untested."}, "notes": ["The band edges are the crystal's own, and leave out the face's states in the gap, which either side may hold.", "The cut breaks 11.3 K–S (3.23 to 3.72 Å), 3.8 Cu–S (2.32 Å) and 3.8 Y–S (2.71 Å) bonds per nm², besides 7.5 Y–Cu (3.26 Å) contacts, for the two new faces together.", "The slab's two sides differ, so its energy and stress are their means, and any pair of numbers is in the order of the terminations.", "The slab is bare and stoichiometric. A learned potential (PET-OMat) chose its cut and starting positions, from which r²SCAN relaxed it, with its middle held. A reconstruction may have been missed.", "The remaining notes are on the crystal's structure and ground state.", "r²SCAN puts Cu's and Ag's filled d levels too high, so such a compound's gap is typically 0.6 to 1.1 eV too narrow, and can close."], "values": {"mean_surface_energy_J_per_m2": 0.55, "ionisation_energy_eV": [5.11, 4.36], "electron_affinity_eV": [3.92, 3.17], "ionisation_energy_hse06_eV": [5.67, 5.0], "electron_affinity_hse06_eV": [3.73, 3.06], "filled_surface_states_above_valence_top_eV": 0.15, "mean_tensile_surface_stress_averaged_over_directions_N_per_m": 0.0, "outer_atoms_move_out_from_slab_middle_A": [{"S": -0.03}, {"K": -0.2, "Cu": -0.27, "S": 0.07}]}, "structure": {"cell": {"a": 3.951, "b": 13.459, "c": 13.687}, "sites": [["K", "4c", 0, 0.1089, 0.25], ["Y", "8f", 0, 0.3655, 0.0627], ["Cu", "4c", 0, 0.8371, 0.25], ["S", "4a", 0, 0, 0], ["S", "4c", 0, 0.4304, 0.25], ["S", "8f", 0, 0.2631, 0.6117]], "relaxed_in": "r²SCAN", "starting_structure": "a measured one from the Crystallography Open Database", "slab": {"atoms": 32, "thickness_A": 27.4, "surface_cell": {"a": 3.95, "b": 7.01, "gamma": 73.6}}}, "ground_state": {"method": "r²SCAN", "program": "dft", "energy_above_hull_meV_per_atom": 0, "magnetic_order": "none"}, "notes_on_the_results": {"notes": ["Another cut of this face gives 0.57 J/m²."]}, "run_times": {"this_property": ["The learned potential PET-OMat, first guess at the structure, which DFT may not use (16 atoms): 11 s on 4 vCPUs (AMD EPYC).", "The learned potential PET-OMat, screening and relaxations of candidate slabs, 3 runs (at most 128 atoms): from 44 s (1 face) to 6.6 min (14 faces) on 16 vCPUs, summing to 8.3 min.", "r²SCAN single point, 11 runs: from 16 s (32 atoms, 18 k-points, cell with vacuum) to 90 s (144 atoms, 4 k-points, cell with vacuum) on 16 vCPUs, summing to 6.8 min.", "r²SCAN single point, 6 runs: from 8 s (16 atoms, 8 k-points, cell with vacuum) to 38 s (32 atoms, 10 k-points, cell with vacuum) on 4 vCPUs (AMD EPYC), summing to 2.2 min.", "r²SCAN relaxation in a fixed cell, 8 runs (cell with vacuum): from 10 s (16 atoms, 15 k-points, 5 steps) to 2.0 min (144 atoms, 4 k-points, 7 steps) on 16 vCPUs, summing to 7.0 min.", "r²SCAN single point with band energies, 4 runs (cell with vacuum): from 53 s (32 atoms, 18 k-points, bands at 32 k-points) to 2.9 min (144 atoms, 4 k-points, bands at 12 k-points) on 16 vCPUs (AMD EPYC), summing to 8.2 min.", "r²SCAN single point with band energies, 2 runs (16 atoms, bands at 1 k-point): 11 s (24 k-points) and 15 s (40 k-points) on 4 vCPUs (AMD EPYC).", "HSE06 single point, 5 runs: from 17 s (16 atoms, 8 k-points, cell with vacuum) to 1.9 min (32 atoms, 10 k-points, cell with vacuum) on 16 vCPUs (AMD EPYC), summing to 5.1 min.", "Together these used 9.6 vCPU-hours.", "These runs were for 4 cuts of its faces together."]}}